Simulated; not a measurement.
{"formula": "K5SnSb3", "space_group": "P2_1/c", "property": "Mössbauer parameters", "of": {"nucleus": "121Sb"}, "method": {"name": "r²SCAN+rVV10", "program": "dft", "known_error": "In our tests its isomer shifts missed 16 measured ones by 0.5 mm/s on average, and its quadrupole couplings missed 83 measured ones of various elements, three of them Sb's, by 10% in the median."}, "notes": ["The parameters are for atoms at rest. Velocities are for the γ ray of 37.13 keV. The coupling is eQVzz, for the ground level's tabulated quadrupole moment Q of −543 mb (Stone, IAEA, INDC(NDS)-0833, 2021). A site's number counts its element's sites in the structure's order.", "The isomer shift is against InSb, from the density at the nucleus by a straight line that is fitted to the measured shifts of 16 sites. In our tests that line put InSb itself at +0.47 mm/s, and not at zero. How well it ranks similar crystals hasn't been tested.", "Spin–orbit coupling is left out, which can move the gradients at and beside Sn and Sb. In our tests it moved some heavy elements' by next to nothing, and Bi's in Bi₂Se₃ by over half.", "The remaining notes are on the crystal's structure and ground state.", "Without spin–orbit coupling, a narrow gap in r²SCAN+rVV10 of a compound of Sb, Te, Hg or Tl can be too wide as well as too narrow."], "structure": {"cell": {"a": 9.79, "b": 8.614, "c": 18.785, "beta": 121.28}, "sites": [["K", "4e", 0.0014, 0.1787, 0.4214], ["K", "4e", 0.06, 0.5014, 0.7581], ["K", "4e", 0.2895, 0.003, 0.0897], ["K", "4e", 0.3188, 0.1665, 0.741], ["K", "4e", 0.4088, 0.5158, 0.0767], ["Sn", "4e", 0.3372, 0.6439, 0.4126], ["Sb", "4e", 0.0727, 0.74, 0.9194], ["Sb", "4e", 0.3474, 0.7353, 0.2706], ["Sb", "4e", 0.3554, 0.1923, 0.9346]], "relaxed_in": "r²SCAN+rVV10", "starting_structure": "a measured one from the Crystallography Open Database"}, "values": {"sites": {"Sb1": {"isomer_shift_mm_per_s": 0.55, "quadrupole_coupling_mm_per_s": -16.44, "Vzz_1e21_V_per_m2": 37.5, "asymmetry": 0.22, "Vzz_axis": "towards a neighbouring Sn"}, "Sb2": {"isomer_shift_mm_per_s": 0.48, "quadrupole_coupling_mm_per_s": -16.69, "Vzz_1e21_V_per_m2": 38.1, "asymmetry": 0.07, "Vzz_axis": "towards a neighbouring Sn"}, "Sb3": {"isomer_shift_mm_per_s": 0.13, "quadrupole_coupling_mm_per_s": 15.33, "Vzz_1e21_V_per_m2": -35.0, "asymmetry": 0.54, "Vzz_axis": "at 88° to its shortest bond (to Sn)"}}, "mean_isomer_shift_mm_per_s": 0.39}, "ground_state": {"method": "r²SCAN+rVV10", "program": "dft", "energy_above_hull_meV_per_atom": 0, "magnetic_order": "none"}, "notes_on_the_results": {"notes": ["By Löwdin's projections, Sb1's valence shell holds 1.72 s and 4.41 p electrons, of which the p orbital along the axis of Vzz holds 1.09 electrons, and the two across it 1.66 each on average; Sb2's valence shell holds 1.72 s and 4.39 p electrons, of which the p orbital along the axis of Vzz holds 1.09 electrons, and the two across it 1.65 each on average; Sb3's valence shell holds 1.70 s and 4.11 p electrons, of which the p orbital along the axis of Vzz holds 1.71 electrons, and the two across it 1.20 each on average. These counts move charge from anions to cations, so they compare only between sites with like neighbours, and to about 0.03 electron. In our tests such counts followed large changes of a gradient, but not always those of about 10%. In a few test crystals an s electron was worth about −19 mm/s of shift, and a p electron +1."]}, "run_times": {"this_property": ["r²SCAN+rVV10 single point with electric field gradients (36 atoms, 36 k-points): 38 s on 16 vCPUs (AMD EPYC).", "r²SCAN+rVV10 single point (36 atoms, 36 k-points): 60 s on 16 vCPUs (AMD EPYC).", "Together these used 26 vCPU-minutes."]}}